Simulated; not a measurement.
{"material": "amorphous Fe₇₈B₁₅Zr₇", "nominal_atomic_percent": {"B": 15.0, "Fe": 78.0, "Zr": 7.0}, "how_its_cells_were_made": "The learned potential PET-OMat-S 1.0 cooled 4 melts of about 100 atoms (starting temperature 2500 to 2700 K) at 68 to 74 K/ps, with its pressure corrected to DFT's, to 45% of their starting temperature, and then to 300 K in a few ps. VASP, in r²SCAN at one k-point, with collinear spin from a ferromagnetic start, then relaxed each glass's atoms and volume at 0 K. So fast a quench leaves more disorder than a real glass has, and the composition may really crystallise or unmix.", "cell": "Number 1 of 4. One cell's values scatter about the glass's.", "atoms_in_the_cell": {"B": 14, "Fe": 76, "Zr": 7}, "structure": {"method": "A learned potential's quench, relaxed in r²SCAN by VASP.", "cubic_cell_side_angstrom": 10.427, "positions_angstrom": {"B": [[4.08, 9.42, 6.97], [8.77, 5.84, 10.22], [5.99, 7.7, 9.48], [8.81, 8.46, 1.64], [7.52, 0.87, 3.05], [2.81, 7.42, 9.11], [5.9, 0.57, 2.09], [2.84, 9.47, 4.1], [4.46, 2.62, 9.56], [5.37, 7.16, 3.85], [1.86, 4.75, 3.47], [8.38, 6.2, 3.88], [4.98, 2.03, 6.29], [6.96, 4.37, 1.41]], "Fe": [[6.01, 0.11, 6.46], [5.61, 6.15, 1.8], [5.73, 8.13, 7.26], [5.37, 3.84, 2.57], [5.51, 0.81, 10.35], [6.23, 3.37, 10.12], [0.17, 5.6, 6.58], [6.12, 9.66, 3.74], [1.75, 1.08, 1.71], [3.85, 5.6, 3.54], [10.02, 7.42, 2.88], [1.79, 0.93, 4.07], [3.12, 2.93, 3.54], [1.79, 9.04, 2.44], [3.99, 7.17, 0.45], [3.92, 8.06, 2.74], [0.77, 3.09, 2.47], [9.37, 3.22, 6.4], [2.85, 2.36, 5.93], [4.45, 8.53, 5.14], [4.22, 4.64, 10.15], [7.63, 7.77, 0.2], [6.9, 2.97, 6.08], [3.04, 7.6, 7.09], [7.7, 10.16, 1.25], [9.86, 1.21, 3.44], [1.95, 9.32, 8.35], [4.56, 6.17, 5.85], [2.9, 4.49, 1.68], [4.67, 6.35, 8.57], [7.18, 7.7, 2.8], [6.42, 5.4, 4.15], [0.78, 3.16, 4.84], [9.39, 7.43, 5.21], [4.34, 8.94, 9.06], [8.55, 9.46, 3.69], [0.22, 8.48, 6.79], [4.03, 0.5, 5.13], [10.13, 7.25, 0.38], [6.99, 2.21, 1.56], [8.66, 3.81, 0.34], [9.89, 2.34, 8.87], [8.28, 5.88, 1.82], [3.29, 10.23, 0.32], [0.13, 5.04, 1.3], [6.83, 9.66, 8.95], [4.19, 2.24, 1.27], [6.03, 1.97, 8.17], [4.83, 3.8, 5.11], [8.28, 5.24, 5.78], [5.6, 8.96, 1.02], [2.42, 5.39, 7.9], [3.94, 0.18, 2.66], [10.34, 5.3, 4.0], [6.94, 7.5, 5.29], [4.26, 3.75, 7.65], [10.26, 9.86, 1.65], [8.17, 1.16, 7.49], [0.76, 7.16, 8.59], [10.3, 4.91, 9.01], [7.98, 1.02, 5.07], [1.07, 0.69, 9.79], [6.27, 5.18, 7.13], [8.26, 9.35, 6.44], [1.84, 6.59, 2.1], [1.21, 3.38, 7.4], [2.51, 4.72, 5.55], [7.85, 1.49, 9.83], [6.63, 5.68, 9.99], [0.34, 9.44, 4.47], [1.67, 8.53, 0.16], [5.72, 1.78, 3.94], [2.25, 9.67, 6.02], [7.95, 3.79, 8.31], [9.75, 1.72, 0.96], [1.99, 5.89, 10.25]], "Zr": [[3.43, 1.04, 8.08], [8.29, 6.95, 8.0], [0.3, 0.88, 6.6], [1.82, 7.17, 4.72], [9.54, 9.63, 9.28], [1.9, 3.11, 10.06], [8.32, 3.49, 3.47]]}}, "density": {"method": "The volume that VASP's r²SCAN gave after the learned potential's quench.", "known_error": "Against 31 measured amorphous metals it was 3% high on average, and its root-mean-square error in a change was 9%.", "g_per_cm3": 7.37}}